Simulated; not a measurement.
{"formula": "SmHoNCl3", "space_group": "C2/m", "property": "refractive index and optical absorption", "method": {"name": "r²SCAN+rVV10 by independent particles, moved to HSE06's gap, without excitons, local fields, phonons or spin–orbit coupling", "program": "our DFT code", "known_error": "We have no test with 4f electrons held in the core, and in our tests on 54 other crystals with direct gaps over 1.2 eV, it missed the refractive index measured below the gap by 3% on average."}, "notes": ["The 4f electrons of Sm and Ho are held in the core, so every transition from or to them is missing, and the real crystal can absorb light below these onsets.", "The onsets share the error of HSE06's gap. In our tests on six semiconductors with 4f electrons in the core, HSE06's gap was narrower than the measured one, mostly an edge of absorption, by 0.35 eV on average and by up to 0.6.", "Coordinates of k are in the reciprocal axes of the conventional cell.", "The remaining notes are on the crystal's structure and ground state.", "Sm and Ho are calculated as trivalent, with their 4f electrons held in the core, so those moments and levels are left out. Their PAW files are pslibrary's, regenerated with an added f projector that was set by agreement with VASP.", "Sm's empty 4f level may really lie below the conduction band, and narrow the gap.", "The gap in r²SCAN+rVV10 is usually too narrow, unless a real 4f level lies inside it."], "caution": "The crystal's structure or ground state is in some doubt; see the notes after the results.", "values": {"refractive_index_at_long_wavelengths": 2.0, "electronic_permittivity": 4.01, "refractive_index_at_589_nm": 2.05, "refractive_index_at_589_nm_by_polarisation": {"at 24° from a": 2.0, "at 52° from c": 2.08, "along b": 2.08}, "birefringence_at_long_wavelengths": 0.063, "birefringence_at_589_nm": 0.073, "abbe_number": 27, "onset_of_direct_absorption_at_1_per_μm_eV": 3.94, "onset_above_band_gap_eV": 0.88, "onset_of_direct_absorption_at_10_per_μm_eV": 4.63, "direct_absorption_at_589_nm_per_μm": 0, "efficiency_of_an_ideal_solar_cell_0.5_μm_thick_by_direct_absorption_percent": 0.1}, "structure": {"cell": {"a": 15.362, "b": 3.866, "c": 10.398, "beta": 118.24}, "sites": [["Sm", "4i", 0.1363, 0, 0.2941], ["Ho", "4i", 0.4106, 0, 0.0478], ["N", "4i", 0.4263, 0, 0.8463], ["Cl", "4i", 0.0585, 0, 0.75], ["Cl", "4i", 0.2261, 0, 0.1102], ["Cl", "4i", 0.3416, 0, 0.4831]], "relaxed_in": "r²SCAN+rVV10", "starting_structure": "a calculated one from the Open Quantum Materials Database"}, "ground_state": {"method": "r²SCAN+rVV10", "program": "our DFT code", "energy_above_hull_meV_per_atom": 10, "magnetic_order_without_4f_moments": "none"}, "notes_on_the_results": {"notes": ["Every transition is moved up by 0.79 eV, which makes the least direct gap 3.88 eV, as in HSE06. The band gap in HSE06 is 3.06 eV, and without phonons nothing is absorbed between the two.", "The transition across r²SCAN+rVV10's least direct gap, at the zone-boundary point k = (1, 0, 0), is forbidden or nearly so: its Kane energy 2|p|²/m is under 0.01 eV. The first transition at that point whose mean Kane energy is 1 eV or more lies 0.57 eV higher.", "Some polarisation reaches 1 per μm at 3.90 eV, and at 4.06 eV all of them do, a spread of 0.16 eV. The first polarisation lies at 4° from a and the last along b, 90° apart.", "Up to 11 eV, the mean ε₂, smoothed by 0.1 eV, has peaks of 1.5 at 4.8 eV, 3.9 at 6.4 eV, 3.6 at 7.1 eV and 6.2 at 9.6 eV.", "Sunlight (AM1.5G) offers 1.5 mA/cm² above the band gap of 3.06 eV, of which a film 500 nm thick on a mirror, with no reflection at its front, absorbs 0.0 by direct transitions. With only the radiative loss of a perfect absorber with that gap, a film's efficiency would be 0.1%. With so indirect a gap a real film also absorbs with a phonon's help, as silicon does, and could be far more efficient.", "The remaining notes are on the crystal's structure and ground state.", "The crystal's strongest bonds, judged by their lengths, formed layers before its relaxation, and now form a three-dimensional network."]}, "run_times": {"this_property": ["Our DFT code, HSE06 single point with band energies (12 atoms, 36 k-points, bands at 4 k-points): 2.3 min on 16 vCPUs (Intel Xeon).", "Our DFT code, r²SCAN+rVV10 single point with independent-particle optics (12 atoms, 60 k-points, 15-point k-mesh for the optics, 119 bands, k·p interpolation between the k-points): 2.4 min on 4 vCPUs (Intel Xeon).", "Our DFT code, r²SCAN+rVV10 single point with independent-particle optics (12 atoms, 60 k-points, 1 k-point for the optics, 44 empty bands): 51 s on 4 vCPUs (Intel Xeon).", "Together these used 49 vCPU-minutes."]}}